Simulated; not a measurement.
{"formula": "Rb2UGeTe4", "space_group": "P2/m", "property": "Bader charges", "method": {"name": "r²SCAN+rVV10, with Bader's analysis of the density", "program": "our DFT code", "known_error": "In our tests on over 100 crystals, our DFT code's and VASP's mean charges of an element differed by 0.01 e in the median, and by about 0.3 e at most, in perchlorates, where our DFT code's match a calculation with all the electrons."}, "notes": ["Sites are numbered by element in the order of the structure's list, and are given only where an element's atoms differ by 0.05 e or more.", "A Bader charge is not an oxidation state: in a salt it's usually smaller, and in an alloy it also counts how the atoms share the space.", "Our own script averages the atoms' charges, and gives any maximum of the density on a bond between two like atoms of a non-metal or metalloid to those atoms.", "The values leave out spin–orbit coupling.", "The remaining notes are on the crystal's structure and ground state.", "A partly filled 5f shell has several states in r²SCAN, and a calculation can end in one that is up to 0.1 eV per atom above the lowest, with another gap and another ranking of the magnetic orders.", "The ground state's moments on uranium are the spins alone, without the orbital moments that spin–orbit coupling brings. The real moments on uranium, and their order, may be quite different, or they may vanish.", "The ground state's two gaps alone don't show whether spin–orbit coupling has inverted the bands.", "With spin–orbit coupling a gap in r²SCAN+rVV10 is usually too narrow, unless the bands are inverted, so it needn't be nearer the real one than the gap without.", "r²SCAN+rVV10 can choose the wrong magnetic order, or give one to a crystal that really has none."], "caution": "The crystal's structure or ground state is in some doubt; see the notes after the results.", "structure": {"cell": {"a": 7.774, "b": 4.516, "c": 8.69, "beta": 107.04}, "sites": [["Rb", "1a", 0, 0, 0], ["Rb", "1e", 0.5, 0.5, 0], ["U", "1f", 0, 0.5, 0.5], ["Ge", "1g", 0.5, 0, 0.5], ["Te", "2m", 0.2368, 0, 0.6982], ["Te", "2n", 0.2678, 0.5, 0.308]], "relaxed_in": "r²SCAN+rVV10", "starting_structure": "a calculated one from the Alexandria database"}, "values": {"mean_charges_e": {"Rb": 0.77, "U": 1.78, "Ge": 0.56, "Te": -0.97}, "charges_of_unlike_sites_e": {"Te1": -1.03, "Te2": -0.91}, "mean_basin_volumes_Å3": {"Rb": 30.0, "U": 23.2, "Ge": 21.2, "Te": 46.8}}, "ground_state": {"method": "r²SCAN+rVV10", "program": "our DFT code", "energy_above_hull_meV_per_atom": 50, "magnetic_order": "antiferromagnetic"}, "notes_on_the_results": {"notes": ["The remaining notes are on the crystal's structure and ground state.", "In r²SCAN+rVV10, a gap as narrow as this crystal's is often half the real one, or less."]}, "run_times": {"this_property": ["Our DFT code, r²SCAN+rVV10 single point with Bader charges (16 atoms, 72 k-points, spin-polarised): 5.2 min on 16 vCPUs (Intel Xeon)."]}}